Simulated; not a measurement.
{"material": "amorphous Hf₉₅La₅ oxide", "nominal_atomic_percent": {"Hf": 31.93, "La": 1.68, "O": 66.39}, "how_its_cells_were_made": "The learned potential PET-MAD-S 1.6 cooled 6 melts of about 101 atoms (starting temperature 4300 to 4500 K) at 95 to 99 K/ps, with its pressure corrected to DFT's, to 45% of their starting temperature, and then to 300 K in a few ps. VASP, in r²SCAN+rVV10 without spin, then relaxed each glass's atoms and volume at 0 K. Springs kept the hot anions from pairing. So fast a quench leaves more disorder than a real glass has, and the composition may really crystallise or unmix.", "cells": 6, "density": {"method": "The volume that VASP's r²SCAN+rVV10 gave after the learned potential's quench.", "known_error": "It was 4% from the measured density (root mean square) in 45 oxide glasses and dense films.", "g_per_cm3": 9.21}, "thermal_conductivity": {"method": "Calculated by the harmonic theory of Allen and Feldman, in r²SCAN+rVV10 without spin, by our plane-wave PAW DFT code. That relaxed each cell's atoms again at its volume, to 0.003 eV/Å, and found its force constants by perturbation theory, at 500 eV and Γ. They were interpolated to 4×4×4 wavevectors, with the long-ranged forces of the Born charges. A mode's diffusivity sums its couplings to the others by the heat flux, and we gave that sum's delta function a Gaussian's standard deviation of 1.1 meV, which is four spacings of the lower half of the modes. The modes have Bose–Einstein statistics, and the structure is frozen at every temperature. Anharmonicity, the long free paths of sound waves, any electrons' heat and a film's interfaces are left out.", "known_error": "It usually reads low, and it failed its check on films. For about 55 bulk oxide glasses at room temperature, it gave a median 0.8 of the measured value, and 0.65 to 1.1 for eight in ten. About a quarter of those were measured as diffusivities, which we multiplied by our own heat capacities. For 19 oxide and nitride films the median was 0.8 too, but that range was 0.5 to 1.6, and it predicted the changes between one laboratory's films no better than assuming none. In–Zn and In–Ga–Zn oxides read 0.45 to 0.75, and no oxide of Hf or Zr could be checked. Other temperatures are nearly unchecked, and the cold values can be much lower still, as Si₃N₄'s was at 100 K.", "numerical_tests": "In tests on three to fourteen oxide cells each, other k-points, a higher cutoff or HSE06 moved the value at 300 K by under 2%. Twice the atoms moved Al₂O₃'s by 2%, and SiO₂'s by −1 ± 8%. VASP's force constants, with our own sum, agreed within 3% in two cells.", "cautions": ["Some of these results are doubtful; see the notes after them."], "at_300_k_w_per_m_k": 0.832, "its_standard_error_over_the_cells": 0.008, "by_cell_at_300_k_w_per_m_k": {"1": 0.848, "2": 0.821, "3": 0.844, "4": 0.806, "5": 0.818, "6": 0.856}, "thermal_diffusivity_at_300_k_mm2_per_s": 0.333, "by_temperature_w_per_m_k": {"100 K": 0.413, "150 K": 0.566, "200 K": 0.684, "250 K": 0.77, "300 K": 0.832, "400 K": 0.91, "500 K": 0.953, "600 K": 0.979}, "notes_on_the_results": {"cautions": ["In cell 1, some interpolated modes away from Γ are imaginary, and are left out."]}}, "minimum_thermal_conductivity": {"method": "Cahill and Pohl's formula, for comparison, with the speeds of sound from Voigt's averages of VASP's r²SCAN+rVV10 elastic constants. For those a learned potential proposed how the ions follow a strain.", "known_error": "For about 75 oxides and nitrides, the value at 300 K was a median 1.0 times the measured one, and 0.7 to 1.6 for eight in ten. Such cells' Young's moduli average about a fifth under the measured ones, so the speeds are probably a tenth low.", "longitudinal_and_transverse_speeds_km_per_s": [4.57, 2.41], "at_300_k_w_per_m_k": 0.88, "at_high_temperature_w_per_m_k": 0.97}, "thermodynamics": {"method": "Our harmonic sums over the same r²SCAN+rVV10 modes of our DFT code, at constant volume.", "known_error": "They weren't checked against measurements. They leave out anharmonicity, expansion, the glass transition and the configurational entropy.", "heat_capacity_j_per_g_k": {"100 K": 0.117, "150 K": 0.172, "200 K": 0.216, "250 K": 0.248, "300 K": 0.272, "400 K": 0.302, "500 K": 0.319, "600 K": 0.33}, "vibrational_entropy_at_300_k_j_per_k_and_mole_of_atoms": 20.8, "zero_point_energy_mev_per_atom": 66.6}, "vibrations": {"method": "Our sums over the same harmonic r²SCAN+rVV10 modes and Allen–Feldman diffusivities of our DFT code, with the cells pooled. A participation ratio is 1 where all atoms share a mode's energy equally.", "known_error": "They weren't checked against measurements. In four cells of various glasses, VASP's wavenumbers agreed within about 5 cm⁻¹ (root mean square). So small a cell describes the lowest band poorly, and overstates a localised mode's participation ratio.", "columns": ["per cent of the modes", "their mean diffusivity in mm²/s", "per cent of the conductivity at 300 K", "their mean participation ratio at Γ", "per cent of the infrared intensity at Γ, by the Born charges of every cell"], "by_wavenumber_per_cm": {"0 to 50": [2.2, 0.729, 6.2, 0.17, 0.3], "50 to 100": [8.6, 0.458, 15.3, 0.24, 0.6], "100 to 150": [10.6, 0.393, 15.9, 0.27, 1.6], "150 to 200": [9.3, 0.326, 11.2, 0.32, 3.1], "200 to 250": [8.0, 0.227, 6.5, 0.34, 6.4], "250 to 300": [6.5, 0.252, 5.6, 0.34, 13.2], "300 to 350": [6.5, 0.303, 6.4, 0.33, 16.2], "350 to 400": [6.6, 0.317, 6.3, 0.33, 14.4], "400 to 450": [6.9, 0.33, 6.4, 0.33, 11.5], "450 to 500": [7.1, 0.318, 5.9, 0.32, 10.4], "500 to 550": [6.7, 0.28, 4.5, 0.3, 7.5], "550 to 600": [5.8, 0.276, 3.5, 0.29, 5.3], "600 to 650": [4.2, 0.275, 2.3, 0.29, 3.7], "650 to 700": [3.1, 0.298, 1.6, 0.28, 1.6], "700 to 750": [3.4, 0.256, 1.4, 0.24, 1.8], "750 to 800": [2.8, 0.175, 0.7, 0.15, 1.2], "800 to 850": [1.5, 0.083, 0.2, 0.09, 1.1], "850 to 900": [0.1, 0.017, 0.0, 0.03, 0.0]}}, "dielectric_response": {"method": "Perturbation theory in r²SCAN+rVV10 by our DFT code, on a shifted 2×2×2 mesh, with the ions' part from the harmonic modes at Γ. One soft mode can dominate that part in a cell, so these are medians over every cell.", "known_error": "These weren't themselves checked against measurements. In 356 oxide cells both constants were a median 2% above those of a method in VASP, whose static constant erred by about 25% against measured oxides. That one was 1.6 to 1.8 times too high for five of nine films with much La or Zr, and only 0.4 to 0.6 of the four highest measured constants, those of Nb₂O₅, SrTa₂O₆, LaLuO₃ and a bismuth borate.", "electronic_dielectric_constant": 4.32, "static_dielectric_constant": 21.5, "mean_born_charges_e": {"Hf": 4.97, "La": 4.37, "O": -2.51}}, "run_times": ["r²SCAN+rVV10 relaxation, perturbation theory with a field and Allen–Feldman sums in our DFT code, 6 runs (99 to 101 atoms): 747 to 1,001 s each on 16 vCPUs (AMD EPYC)."]}